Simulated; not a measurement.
{"formula": "U2Pt2In", "space_group": "P4/mbm", "property": "orbital make-up of the electronic states", "method": {"name": "r²SCAN, with Löwdin's projections of the states", "program": "our DFT code", "known_error": "In our tests on 61 crystals, our DFT code and VASP agreed within 0.05 eV on a centre and 1 point on a share nine times in ten, but another choice of orbitals often changes a share by 10 to 60% of itself, and typically moves a centre by 0.1 eV, or by 0.3 for an early metal's d and 0.7 for a metal's p."}, "notes": ["Our DFT code projects the states on free atoms' orbitals, made orthogonal by Löwdin's method, and our own script averages over energy, so counts and shares are approximate.", "A shell's centre is the mean energy of the middle 80% of its filled states, over all its element's atoms, and its marks are the means around their 10% and 90% points. Its count includes its share of the bonds, so a formally empty shell has one too.", "Energies are from the Fermi level, and states are counted down to −12 eV, or −17 for U 6d, In 5s and In 5p. A shell may have gaps between its marks, so its centre is a mean and needn't be a level. Weight in a distant band can pull a mark far out, and the centre too.", "In reality the 5f states of U are much changed by spin–orbit coupling and by correlation, which are left out, so their figures are only a rough guide.", "Densities of states are of both spins, and are converged to about 5%, except beside narrow peaks and in dips. Those at the Fermi level are averaged over about 0.1 eV, so beside a steep edge they take in its tail.", "The rest of the states lies in shells that aren't named, such as most elements' outer s, or in no orbital, as between the atoms. Most metals' empty p shells aren't projected on, so their neighbours' counts and shares take in part of that weight.", "The d shell of U is wide enough to take in part of the neighbours' states, so its weight in the filled states and at the Fermi level can be too high.", "These states are calculated without spin–orbit coupling, which would split In 5p and Pt 5d.", "The remaining notes are on the crystal's structure and ground state.", "A partly filled 5f shell has several states in r²SCAN, and a calculation can end in one that is up to 0.1 eV per atom above the lowest, with another gap and another ranking of the magnetic orders. In our tests, r²SCAN's volumes for metals with moments on uranium ran from 4% too small to 7% too large.", "DFT can miss strong correlation in the 5f bands of uranium, so the real states at the Fermi level may be quite different.", "r²SCAN can give a metal moments that are too large, or that the real one lacks, and can choose the wrong order."], "caution": "The crystal's structure or ground state is in some doubt; see the notes after the results.", "values": {"filled_shells": {"U 6d": {"electrons_per_atom": 2.6, "centre_eV": -3.16, "lower_mark_eV": -5.9, "upper_mark_eV": -0.5}, "U 5f": {"electrons_per_atom": 2.9, "centre_eV": -0.76, "lower_mark_eV": -3.1, "upper_mark_eV": -0.2}, "Pt 5d": {"electrons_per_atom": 8.7, "centre_eV": -3.96, "lower_mark_eV": -5.1, "upper_mark_eV": -2.7}, "In 5s": {"electrons_per_atom": 1.1, "centre_eV": -5.65, "lower_mark_eV": -7.3, "upper_mark_eV": -1.9}, "In 5p": {"electrons_per_atom": 1.9, "centre_eV": -2.48, "lower_mark_eV": -5.2, "upper_mark_eV": -0.5}}, "states_at_the_fermi_level_per_eV_per_atom": 1.02, "mean_states_per_eV_per_atom_in_ranges_from_the_fermi_level": {"−1.5 to 0 eV": 1.12, "−0.3 to 0 eV": 1.06, "0 to 0.3 eV": 0.99, "0 to 1.5 eV": 1.49}, "shares_at_the_fermi_level_percent": {"U 5f": 56, "U 6d": 23, "In 5p": 7, "Pt 5d": 6, "the rest": 7}, "states_at_the_fermi_level_per_eV_per_atom_of_its_element": {"U 6d": 0.59, "U 5f": 1.43, "Pt 5d": 0.16, "In 5s": 0.021, "In 5p": 0.36}}, "structure": {"cell": {"a": 7.784, "c": 3.733}, "sites": [["U", "4g", 0.1721, 0.6721, 0], ["Pt", "4h", 0.3689, 0.8689, 0.5], ["In", "2b", 0, 0, 0.5]], "relaxed_in": "r²SCAN", "starting_structure": "a calculated one from the Materials Project"}, "ground_state": {"method": "r²SCAN", "program": "our DFT code", "energy_above_hull_meV_per_atom": 0, "magnetic_order": "antiferromagnetic"}, "notes_on_the_results": {"notes": ["Within 1.5 eV of the Fermi level the density of states, per eV and atom and averaged over about 0.1 eV, is highest (2.75) at the upper end of that range. Within 1.5 eV of the Fermi level it is lowest (0.38) at the lower end of that range.", "The remaining notes are on the crystal's structure and ground state.", "The ground state's moments on uranium are the spins alone, without the orbital moments that spin–orbit coupling brings. The real moments on uranium, and their order, may be quite different, and in many such metals they vanish.", "In its magnetic order, a distortion shifts atoms by up to 0.01 Å, which is averaged out in the structure that is given."]}, "run_times": {"this_property": ["Our DFT code, r²SCAN single point with density of states (20 atoms, 5×5×5 k-mesh, 9×9×9 k-mesh for the density of states, spin-polarised): 4.1 min on 16 vCPUs (AMD EPYC)."]}}